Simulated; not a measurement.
{"formula": "Pt2SnS6", "space_group": "C2/m", "property": "point defect", "of": {"defect": "interstitial H"}, "method": {"name": "HSE06 supercell at one k-point, with the atoms held where r²SCAN+rVV10 left them after a search in PBEsol, and corrected for its size", "program": "VASP 6.6.1, with our DFT code for the band gap and the permittivities, and pydefect 0.10.1 for the correction"}, "notes": ["Charges from +1 to −1 were calculated, in a supercell of 54 atoms whose images lie 10.7 Å apart. There, at one mean-value k-point, away from Γ, VASP relaxed eleven defect structures with PBEsol, and then, with r²SCAN+rVV10, the best at each charge that the defect held. A relaxation stops, often at its first step in the second functional, once it is predicted to gain under 4 meV more in the first or 8 meV in the second, and that gain is counted. One that runs out of steps may have up to 50 meV left. The size correction (after Kumagai and Oba) uses a static permittivity of 6.4 to 16.0 by axis.", "Only its likeliest places were calculated, so a lower one may have been missed. Only the nearest neighbours are listed, so longer bonds may be left out.", "The remaining notes are on the crystal's structure and ground state.", "The gap in r²SCAN+rVV10 is typically 20 to 30% too narrow, by our tests."], "caution": "Some of these results are doubtful; see the notes after them.", "structure": {"cell": {"a": 11.417, "b": 3.579, "c": 9.937, "beta": 113.78}, "sites": [["Pt", "4i", 0.3312, 0, 0.6641], ["Sn", "2a", 0, 0, 0], ["S", "4i", 0.0165, 0, 0.2647], ["S", "4i", 0.3206, 0, 0.42], ["S", "4i", 0.3257, 0, 0.9016]], "relaxed_in": "r²SCAN+rVV10", "starting_structure": "a calculated one from the Alexandria database"}, "values": {"host_band_gap_eV": 1.93, "stable_charges": [1, 0, -1], "transition_levels": [{"charges": "+1/0", "above_valence_band_eV": 1.3, "below_conduction_band_eV": 0.63}, {"charges": "0/-1", "above_valence_band_eV": 1.36, "below_conduction_band_eV": 0.57}]}, "ground_state": {"method": "r²SCAN+rVV10", "program": "our DFT code", "energy_above_hull_meV_per_atom": 0, "magnetic_order": "none"}, "notes_on_the_results": {"notes": ["VASP then ran HSE06 on four of the defect's structures and on the perfect cell, with the atoms held. Those are the states that were stable in r²SCAN or might become so, and the hybrid hasn't tested any other charge. The valence-band top is the perfect cell's highest level, moved by r²SCAN's step from its k-point to the true top, and the gap of 1.9 eV is HSE06's by our DFT code. These values leave out spin–orbit coupling, which widens the ground state's gap by 0.02 eV.", "As the Fermi level rises through the gap, the defect's charge goes from +1 to 0, then −1. (+1/0) lies 1.30 eV above the valence-band top and 0.63 eV below the conduction-band bottom. (0/−1) lies 1.36 eV above the valence-band top and 0.57 eV below the conduction-band bottom.", "Counting from the valence-band top, the study from r²SCAN+rVV10's energies, in the same gap, has (+1/0) at 1.24 eV; (0/−1) at 1.33 eV.", "At a charge of +1, it has 1 S at 1.34 Å. At a charge of 0, with one unpaired electron and 82% of the atoms' spin on one Pt and one S, it has 1 S at 1.35 Å. At a charge of −1, it has 1 S at 1.36 Å.", "The charge 0 is stable by only 0.03 eV, which is within this method's error, so it may not be stable at all."], "on_the_method": {"known_error": "This sort of defect wasn't checked systematically, but donors' levels deeper than 0.1 eV were 0.3 eV from measured ones on average, and anion vacancies' 0.5 eV."}}, "run_times": {"this_property": ["Our DFT code, r²SCAN single point, 2 runs (9 atoms): 9 s (54 k-points) and 17 s (240 k-points) on 4 vCPUs (AMD EPYC).", "Our DFT code, r²SCAN single point with band energies, 4 runs (9 atoms, 54 k-points): from 10 s (bands at 15 k-points) to 17 s (bands at 103 k-points) on 4 vCPUs (AMD EPYC), summing to 50 s.", "Our DFT code, HSE06 single point with band energies (9 atoms, 120 k-points, bands at 8 k-points): 2.9 min on 16 vCPUs (Intel Xeon).", "Our DFT code, r²SCAN single point with band energies (9 atoms, 135 k-points, bands at 4 k-points): 14 s on 4 vCPUs (Intel Xeon).", "Our DFT code, r²SCAN DFPT Γ-point phonons, permittivity and Born charges with their ground state (9 atoms, 120 k-points, further k-points of its own for the field's response): 1.8 min on 16 vCPUs (Intel Xeon).", "pydefect, finite-size charge corrections, 17 runs: 2 to 5 s each on 4 vCPUs (Intel Xeon), summing to 58 s.", "Its runs, timed or not, include those on the perfect crystal, and the semilocal search for the defect's structures."]}}